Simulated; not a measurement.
{"formula": "CaThRh4", "space_group": "F-43m", "property": "optical response and colour of a metal", "method": {"name": "r²SCAN", "program": "dft", "known_error": "In our tests on 21 metals, its reflectance near 633 nm missed the measured one by 4 percentage points in the median, but by 19 to 28 in copper, TiN and AuAl₂, and in an earlier test by 38 in VN."}, "notes": ["The spectrum is that of independent particles, without local fields or spin–orbit coupling. The free electrons' damping isn't calculated, but taken as 0.1 eV. The transitions between bands are smeared by 0.1 eV, and their lifetimes, which would smooth peaks and dips, are left out.", "A reflectance is a flat surface's at normal incidence, and the colour is that of its mirror reflection in daylight. They and ε are means over polarisations. The film is free-standing and has that mean ε, and the sunlight is AM1.5G. The sphere is far smaller than the wavelength, and a value for a range is a mean over photon energy.", "The lowest plasmon is taken as the first energy at which ε₁ rises through zero with an ε₂ under 2, or under 5 if that zero is sharp. The strongest peak of energy loss can lie far higher. Over 8 eV ε₁ often grazes zero, so the plasmon can be many eV wide, and another zero could have counted. Its energy hasn't been tested against measurement."], "structure": {"cell": {"a": 7.558}, "sites": [["Ca", "4a", 0, 0, 0], ["Th", "4c", 0.25, 0.25, 0.25], ["Rh", "16e", 0.6254, 0.6254, 0.6254]], "relaxed_in": "r²SCAN", "starting_structure": "a calculated one from the Open Quantum Materials Database"}, "values": {"unscreened_plasma_energy_of_free_electrons_eV": 2.97, "lowest_plasmon_eV": 10.1, "interband_onset_eV": null, "reflectance_percent": {"450 nm": 52, "550 nm": 55, "633 nm": 68, "650 nm": 68}, "permittivity_at_633_nm": {"ε1": -13, "ε2": 22}, "interband_ε2": {"0.5 eV": 92, "0.75 eV": 71, "1 eV": 64, "1.25 eV": 52, "1.5 eV": 39, "2 eV": 20, "3 eV": 14, "5 eV": 10}, "plasmonic_quality_−ε1/ε2_at_633_nm": 0.56, "colour_CIELAB": {"L*": 81, "a*": 7, "b*": 5, "C*": 9}, "sunlight_absorbed_by_an_opaque_piece_percent": 36, "daylight_through_a_10_nm_film_percent": 25, "absorption_of_a_small_sphere_in_water_um2_per_um3": {"400 to 700 nm": 15, "700 to 1350 nm": 3.3}, "mean_interband_ε2_from_800_to_2500_nm": 62}, "ground_state": {"method": "r²SCAN", "program": "dft", "energy_above_hull_meV_per_atom": 0, "magnetic_order": "none"}, "notes_on_the_results": {"notes": ["The mean ε₁ first rises through zero at 0.39 eV, but with an ε₂ of 116 that is too damped to count as a plasmon. The lowest zero that is sharp, or has little loss, is the plasmon at 10.10 eV.", "The mean ε₂ of the transitions between bands is already over 1 at 0.3 eV, the lowest energy that is looked at, so no onset is given. A clear window, in which it stays under 1 just above the plasmon, is looked for only where the plasmon lies under 5 eV.", "The absorption of a small sphere of it in water has no strong, clear peak between 0.5 and 5 eV, but rises to 52 μm² per μm³ by 5 eV. The sphere's plasmon needs ε₁ near −3.5 and a small ε₂."]}, "run_times": {"this_property": ["r²SCAN single point with independent-particle optics (6 atoms, 8×8×8 k-mesh, 116 bands, k·p interpolation between the k-points): 48 s on 4 vCPUs (Intel Xeon)."]}}